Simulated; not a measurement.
{"formula": "Ca5Ag2Si2", "space_group": "Cmce", "property": "orbital make-up of the electronic states", "method": {"name": "r²SCAN, with Löwdin's projections of the states", "program": "our DFT code", "known_error": "In our tests on 61 crystals, our DFT code and VASP agreed within 0.05 eV on a centre and 1 point on a share nine times in ten, but another choice of orbitals often changes a share by 10 to 60% of itself, and typically moves a centre by 0.1 eV, or by 0.3 for an early metal's d and 0.7 for a metal's p."}, "notes": ["Our DFT code projects the states on free atoms' orbitals, made orthogonal by Löwdin's method, and our own script averages over energy, so counts and shares are approximate.", "A shell's centre is the mean energy of the middle 80% of its filled states, over all its element's atoms, and its marks are the means around their 10% and 90% points. Its count includes its share of the bonds, so a formally empty shell has one too.", "Energies are from the Fermi level, and states are counted down to −12 eV, or −17 for Si 3p. A shell may have gaps between its marks, so its centre is a mean and needn't be a level. Weight in a distant band can pull a mark far out, and the centre too.", "Densities of states are of both spins, and are converged to about 5%, except beside narrow peaks and in dips. Those at the Fermi level are averaged over about 0.1 eV, so beside a steep edge they take in its tail.", "The rest of the states lies in shells that aren't named, such as most elements' outer s, or in no orbital, as between the atoms. Most metals' empty p shells aren't projected on, so their neighbours' counts and shares take in part of that weight.", "The empty d shell of Ca is projected on for the shares, and not for the counts.", "The d shell of Ca is wide enough to take in part of the neighbours' states, so its weight at the Fermi level can be too high."], "values": {"filled_shells": {"Ag 4d": {"electrons_per_atom": 9.9, "centre_eV": -5.05, "lower_mark_eV": -5.2, "upper_mark_eV": -4.9}, "Si 3p": {"electrons_per_atom": 4.0, "centre_eV": -1.85, "lower_mark_eV": -4.1, "upper_mark_eV": -0.5}}, "states_at_the_fermi_level_per_eV_per_atom": 0.53, "mean_states_per_eV_per_atom_in_ranges_from_the_fermi_level": {"−1.5 to 0 eV": 0.43, "−0.3 to 0 eV": 0.57, "0 to 0.3 eV": 0.56, "0 to 1.5 eV": 0.57}, "shares_at_the_fermi_level_percent": {"Ca 3d": 48, "Si 3p": 14, "Ag 4d": 1, "the rest": 37}, "states_at_the_fermi_level_per_eV_per_atom_of_its_element": {"Ca 3d": 0.46, "Ag 4d": 0.015, "Si 3p": 0.33}}, "structure": {"cell": {"a": 16.024, "b": 7.718, "c": 7.736}, "sites": [["Ca", "4a", 0, 0, 0], ["Ca", "16g", 0.1322, 0.1789, 0.3229], ["Ag", "8d", 0.2143, 0, 0], ["Si", "8f", 0, 0.1117, 0.6116]], "relaxed_in": "r²SCAN", "starting_structure": "a calculated one from the Alexandria database"}, "ground_state": {"method": "r²SCAN", "program": "our DFT code", "energy_above_hull_meV_per_atom": 72, "magnetic_order": "none"}, "notes_on_the_results": {"notes": ["Within 1.5 eV of the Fermi level the density of states, per eV and atom and averaged over about 0.1 eV, is highest (0.72) at +0.35 eV. Within 1.5 eV of the Fermi level it is lowest (0.21) at −1.30 eV."]}, "run_times": {"this_property": ["Our DFT code, r²SCAN single point with density of states, 2 runs (18 atoms, 5×5×5 k-mesh, 900-point k-mesh for the density of states): 45 to 67 s each on 16 vCPUs.", "Of these, the runs added for the analysis of the shells (methods run: r²SCAN) used 18 vCPU-minutes.", "Of these, the runs added for the analysis of the Fermi level (methods run: r²SCAN) used 12 vCPU-minutes.", "A calculation may also rest on runs that weren't added for it."]}}